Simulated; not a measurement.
{"formula": "AgCd2GaSe4", "space_group": "I-42m", "property": "point defect", "of": {"defect": "Sr on Ag's site"}, "method": {"name": "r²SCAN+rVV10 supercell at one k-point, searched from several starting structures in PBEsol, corrected for its size, and set against HSE06's band edges", "program": "VASP 6.6.1, with our DFT code for the band edges and the permittivity, and pydefect 0.10.1 for the correction", "known_error": "Twenty donors' levels were 0.15 eV from measured ones on average, but the seven deeper than 0.1 eV were 0.4 off and the worst 1.4; formation energies were 0.5 eV off for Schottky and Frenkel pairs, nearly all in halides, and a like calculation of neutral oxygen vacancies was 0.8 eV off."}, "notes": ["Charges from +1 to −1 were calculated, in a supercell of 48 atoms whose images lie 11.2 Å apart. There, at one mean-value k-point, away from Γ, VASP relaxed ten defect structures with PBEsol, and then, with r²SCAN+rVV10, the best at each charge that the defect held. A relaxation stops, often at its first step in the second functional, once it is predicted to gain under 4 meV more in the first or 8 meV in the second, and that gain is counted. One that runs out of steps may have up to 50 meV left. The size correction (after Kumagai and Oba) uses a static permittivity of 10.1 to 10.2 by axis.", "Only the nearest neighbours are listed, so longer bonds may be left out.", "The remaining notes are on the crystal's structure and ground state.", "r²SCAN+rVV10 puts Cu's and Ag's filled d levels too high, so such a compound's gap is typically 0.6 to 1.1 eV too narrow, and can close."], "caution": "Some of these results are doubtful; see the notes after them.", "values": {"stable_charges": null, "transition_levels": null, "formation_energy_with_fermi_level_at_valence_band_top_eV": null, "formation_energy_with_fermi_level_in_mid_gap_eV": null}, "structure": {"cell": {"a": 6.053, "c": 11.533}, "sites": [["Ag", "2a", 0, 0, 0], ["Cd", "4d", 0, 0.5, 0.25], ["Ga", "2b", 0, 0, 0.5], ["Se", "8i", 0.2334, 0.2334, 0.383]], "relaxed_in": "r²SCAN+rVV10", "starting_structure": "a calculated one from the Alexandria database"}, "ground_state": {"method": "r²SCAN+rVV10", "program": "our DFT code", "energy_above_hull_meV_per_atom": 2, "magnetic_order": "none"}, "notes_on_the_results": {"notes": ["The band edges are HSE06's, by our DFT code, 1.4 eV apart. Aligned by the mean electrostatic potential, HSE06's valence-band top lies 0.33 eV below r²SCAN+rVV10's, and its conduction-band bottom 0.26 eV above r²SCAN+rVV10's, whose gap is 0.85 eV with the supercell's settings. Unless it is said below, a deep level stays put while those edges move, so its depth changes by that edge's shift.", "The defect's levels aren't settled, since at a charge of −1 the whole cell rearranged. Started from the same rearrangement, the perfect supercell gains nothing that matters in PBEsol, so the rearrangement is the defect's own, and reaches too far for this cell.", "The study goes on without counting those runs of the defect, so none of the numbers below is settled. That leaves no calculated state at a charge of −1, though one there may be stable. It may lie far lower, so any formation energy below may be far too high, and any charge beyond those that were calculated is a guess. As the Fermi level rises through the gap, the defect's charge goes from +1 to 0. (+1/0) is shallow: no deeper state of its electron was found, and a hydrogen-like model with a calculated band mass of 0.11 free-electron masses binds it by roughly 0.015 eV.", "At a charge of +1, it has 4 Se at 2.92 Å, where Ag had 4 Se at 2.65 Å.", "Formation energy, not settled: 1.14 eV with the Fermi level in mid-gap (0.42 eV at the valence-band top and 1.85 eV at the conduction-band bottom), under the conditions of growth that favour the defect most, with chemical potentials, counted from the elements at 0 K, of −4.49 eV for Sr and 0.00 eV for Ag, in equilibrium with elemental Ag, solid AgGaSe₂ from the Materials Project and solid SrGa₂Se₄ from the Materials Project. These energies put the crystal 2 meV per atom above its competing phases of other formulas, which is within the functional's error, so it is taken as level with them, which narrows the chemical potentials' range or fixes them.", "At a charge of −1 at least one starting structure didn't settle, or rearranged the whole cell, and is left out. At a charge of −1 the extra electrons spread widely from each of the search's usual starting structures that settled in PBEsol, whose conduction band lies too low. So four distorted starting structures were relaxed again at a k-point where that band lies 0.64 eV higher. The lowest structure that kept those electrons localised is the best at that charge back at the usual k-point, but its distortion reaches too far for this cell. A DX centre isn't ruled out.", "These further numbers aren't settled. A state at a charge of −1 isn't counted, since the whole cell rearranged. If it is counted, then by r²SCAN+rVV10's own states, at +1 and −1, the uncounted state at a charge of −1 misses being stable by 1.31 eV."]}, "run_times": {"this_property": ["Our DFT code, r²SCAN single point, 2 runs (8 atoms): 9 s (75 k-points) and 14 s (200 k-points) on 4 vCPUs (AMD EPYC).", "Our DFT code, r²SCAN single point with band energies, 3 runs (8 atoms, 5×5×5 k-mesh): from 10 s (bands at 3 k-points) to 25 s (bands at 70 k-points) on 4 vCPUs (AMD EPYC), summing to 47 s.", "Our DFT code, HSE06 single point with band energies (8 atoms, 75 k-points, bands at 1 k-point): 47 s on 16 vCPUs (AMD EPYC).", "Our DFT code, r²SCAN DFPT Γ-point phonons, permittivity and Born charges with their ground state (8 atoms, 5×5×5 k-mesh, further k-points of its own for the field's response): 67 s on 16 vCPUs (AMD EPYC).", "pydefect, finite-size charge corrections, 11 runs: 1 to 3 s each on 4 vCPUs (AMD EPYC), summing to 22 s.", "Its runs, timed or not, include those on the perfect crystal, and any on an element, but not those behind its hull of competing phases."]}}